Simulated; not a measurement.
{"formula": "Mn2FeGa", "space_group": "Fm-3m", "property": "relaxed structure and formation energy", "method": {"name": "r²SCAN", "program": "dft", "known_error": "On magnetic metals in our tests, it missed measured formation enthalpies by 0.08 eV per atom and volumes by 2% on average. Its competing phases and elements may have used any of our builds. Put on one zero, their energies agreed within 0.13 meV per atom in nine of ten, but about one magnetic run in fifty ended in another state."}, "notes": ["A learned potential took the relaxation's first steps, and DFT finished it. No distortion of lower symmetry was looked for, except any that an order of spins or orbitals brings, so the crystal may be unstable against one.", "The hull is built from a list of measured and predicted phases of these elements, in the same method. Most of those were relaxed by a learned potential and then loosely by DFT, which in a few left the potential's cell as it was.", "In our tests the cohesive energies of 22 transition metals missed by 0.4 eV per atom on average, and a compound carries its elements' errors in proportion.", "The states at the Fermi level are averaged over about 0.1 eV.", "The formation energy is relative to antiferromagnetic δ-Mn (lower in r²SCAN than its usual form), ferromagnetic bcc Fe and α-Ga.", "Our list of phases has no other structure of this formula, so none was compared.", "r²SCAN puts the magnetic metals Cr, Fe and Co too low in energy beside many of their compounds, so one that has been made can seem unstable, most of all where that element is among its competing phases. In our tests, the formation energies of CoSb, Co₂P, Zr₂Co, HfCo₂, FeGe, FeSi and Cr₃Si lay about 0.1 to 0.2 eV per atom above measured ones, but those of Pt's alloys with Cr or Fe (CrPt₃, FePt, FePt₃ and Fe₃Pt) lay about as far below.", "A non-collinear magnetic order, of which none was calculated, may be lower.", "r²SCAN can give a metal moments that are too large, or that the real one lacks, and can choose the wrong order.", "r²SCAN's large moments on Mn made several metals' volumes over 5% too large in our tests."], "caution": "Some of these results are doubtful; see the notes after them.", "values": {"formation_energy_eV_per_atom": -0.094, "energy_above_hull_meV_per_atom": 63, "cohesive_energy_eV_per_atom": 3.58, "band_gap_eV": 0.0, "states_at_fermi_level_per_eV_per_atom": 0.56, "unenhanced_sommerfeld_coefficient_mJ_per_K2_per_mol_of_atoms": 1.31, "density_g_per_cm3": 7.39, "volume_Å3_per_atom": 13.23, "magnetic_order": "antiferromagnetic", "kind_of_order_is_decided_in_this_method": true, "net_moment_μB_per_formula_unit": 0.0, "dimensions_of_bonding": 3, "is_polar": false, "nearest_neighbours_Å": {"Mn–Fe": 2.58, "Mn–Ga": 2.58}, "neighbours": {"Mn": "4 Fe at 2.58 Å, 4 Ga at 2.58 Å and 6 Mn at 2.98 Å", "Fe": "8 Mn at 2.58 Å and 6 Ga at 2.98 Å", "Ga": "8 Mn at 2.58 Å and 6 Fe at 2.98 Å"}, "lowest_mixture_of_other_formulas": [{"formula": "Mn3Ga", "space_group": "I4/mmm", "share_of_atoms": 0.667, "formation_energy_eV_per_atom": -0.172, "structure_is_from": "the Materials Project"}, {"formula": "Fe3Ga", "space_group": "Pm-3m", "share_of_atoms": 0.333, "formation_energy_eV_per_atom": -0.126, "structure_is_from": "the Materials Project"}], "energy_above_that_mixture_meV_per_atom": 63}, "measured": ["Measured on Mn2FeGa (tetragonal Heusler (D0_22-type), I4/mmm): saturation moment per atom 0.1775 μB (5 K, magnetometry)."], "structure": {"cell": {"a": 5.959}, "sites": [["Mn", "8c", 0.25, 0.25, 0.25], ["Fe", "4a", 0, 0, 0], ["Ga", "4b", 0.5, 0.5, 0.5]], "relaxed_in": "r²SCAN", "before_relaxation": {"source": "a calculated one from the Alexandria database", "space_group": "Fm-3m", "cell": {"a": 5.862}, "sites": [["Mn", "8c", 0.25, 0.25, 0.25], ["Fe", "4a", 0, 0, 0], ["Ga", "4b", 0.5, 0.5, 0.5]]}}, "notes_on_the_results": {"notes": ["The relaxed crystal is itself among the listed phases, one built by analogy with a form of Co₂FeGa.", "In its magnetic order, a distortion strains the crystal by up to 1.0% and shifts atoms by up to 0.01 Å, which is averaged out in the structure that is given."]}, "run_times": {"relaxation_and_ground_state": ["The learned potential PET-OMat, first guess at the structure, which DFT may not use (4 atoms): 7 s on 4 vCPUs (Intel Xeon).", "r²SCAN single point, 16 runs (spin-polarised): from 5 s (4 atoms, 6×6×6 k-mesh) to 20 s (8 atoms, 512 k-points, light settings) on 4 vCPUs (AMD EPYC), summing to 2.9 min.", "r²SCAN single point, 2 runs (spin-polarised): 14 s (16 atoms, 256 k-points, light settings) and 17 s (8 atoms, 2,048 k-points) on 16 vCPUs (AMD EPYC).", "r²SCAN relaxation, 2 runs (4 atoms, 9×9×9 k-mesh, spin-polarised): 11 s (6 steps) and 13 s (7 steps) on 4 vCPUs (AMD EPYC).", "r²SCAN relaxation, 5 runs (spin-polarised): from 9 s (4 atoms, 16×16×16 k-mesh, 5 steps) to 25 s (8 atoms, 392 k-points, 16 steps) on 16 vCPUs (AMD EPYC), summing to 69 s.", "r²SCAN single point (4 atoms, 9×9×9 k-mesh, spin-polarised, light settings): 11 s on 4 vCPUs (AMD EPYC).", "r²SCAN single point with band energies (8 atoms, 2,048 k-points, bands at 207 k-points, spin-polarised): 25 s on 16 vCPUs (AMD EPYC).", "Together these used 48 vCPU-minutes."]}}